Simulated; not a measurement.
{"formula": "CaY2Cu4Ga2", "space_group": "C2/m", "property": "Bader charges", "method": {"name": "r²SCAN, with Bader's analysis of the density", "program": "our DFT code", "known_error": "In our tests on over 100 crystals, our DFT code's and VASP's mean charges of an element differed by 0.01 e in the median, and by about 0.3 e at most, in perchlorates, where our DFT code's match a calculation with all the electrons."}, "notes": ["Sites are numbered by element in the order of the structure's list, and are given only where an element's atoms differ by 0.05 e or more.", "A Bader charge is not an oxidation state: in a salt it's usually smaller, and in an alloy it also counts how the atoms share the space.", "Our own script averages the atoms' charges, and gives any maximum of the density on a bond between two like atoms of a non-metal or metalloid to those atoms.", "Electrons between the atoms, as in an electride, count as an atom's unless the density has a maximum there."], "structure": {"cell": {"a": 10.12, "b": 4.201, "c": 8.237, "beta": 101.11}, "sites": [["Ca", "2a", 0, 0, 0], ["Y", "4i", 0.3779, 0, 0.621], ["Cu", "4i", 0.0861, 0, 0.6327], ["Cu", "4i", 0.262, 0, 0.9212], ["Ga", "4i", 0.3098, 0, 0.2323]], "relaxed_in": "r²SCAN", "starting_structure": "a calculated one from the Open Quantum Materials Database"}, "values": {"mean_charges_e": {"Ca": 1.37, "Y": 1.57, "Cu": -0.77, "Ga": -0.72}, "charges_of_unlike_sites_e": {"Cu1": -0.93, "Cu2": -0.61}, "mean_basin_volumes_Å3": {"Ca": 14.8, "Y": 17.2, "Cu": 19.3, "Ga": 22.6}}, "ground_state": {"method": "r²SCAN", "program": "our DFT code", "energy_above_hull_meV_per_atom": 51, "magnetic_order": "none"}, "run_times": {"this_property": ["Our DFT code, r²SCAN single point with Bader charges (9 atoms, 576 k-points): 17 s on 16 vCPUs (AMD EPYC)."]}}